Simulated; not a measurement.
{"film": "amorphous La₂Si₂O₇", "guest": "Sn", "charge": "+2", "method": "Plane-wave PAW DFT in our DFT code, at Γ, in fixed periodic cells with one added atom of the guest. Many starts were proposed by a learned potential, and r²SCAN found every structure here, with a cutoff of 330 eV, coarse grids and a held total spin. Energies are single points at those structures, with a free spin and the program's search for lower electronic states, in r²SCAN, r²SCAN+rVV10 and PBEsol at 570 eV, and in HSE06 and DD-PBE0 at 510 eV. (The cutoffs are smooth, and the program's warnings quote their upper ends, 10% higher.) Another method may prefer another site, spin or path than r²SCAN's. DD-PBE0 is PBE0 with 1/ε∞ of exact exchange, here 0.31. A full shell with a wide gap was tested for a magnetic state only in r²SCAN. There is no spin–orbit coupling, and no thermal or zero-point term. A cell's highest filled and lowest empty Kohn–Sham levels are given where they lie at the guest, shifted for its images, which can put them outside the gap.", "cells": "The film is modelled by 6 periodic cells, with no surface, which were chosen from 8 for a low energy, a wide gap and few dangling bonds. First the learned potential PET-MAD-S 1.6 quenched them from the melt at a median rate of about 70 K/ps, with springs to keep hot anions from pairing. r²SCAN, in an earlier build of our DFT code, then aged each by keeping whichever of over 100 local disturbances lowered it, and r²SCAN+rVV10 relaxed it to zero stress. This record uses 2 of them.", "check_against_measurements": "This film and charge haven't been checked. In the method's main check, which it missed, singly charged ions' barriers in SiO₂ and As₂Se₃ were about a quarter too low. Six looser comparisons were from 56% too low to 31% too high, and four disputed or doubtful measurements were missed by factors of 2 to 9.", "known_errors": "Cells' barriers scatter by a median 21% of their mean. A missed chain leaves a barrier too high, and a missed site too low. Searched twice as hard from another seed, 11 barriers under 2.8 eV moved by a mean of 7% (37% at worst). Higher ones are usually too high: 11 moved by a mean of 12% (39% at worst), mostly downwards. The RPA, at r²SCAN's structures, differed from 113 full shells' barriers by a mean of 4%, and VASP's r²SCAN from 14 barriers by 1%. In cells four times as large, 9 barriers at charge +1 moved by a mean of 1.4%, and 3 other saddles weren't found again. Real films have rarer and deeper traps, and other defects, than a few small cells do.", "film_alone": {"atoms_in_a_cell": {"La": 20, "O": 70, "Si": 20}, "density_g_per_cm3": 4.71, "r²SCAN_permittivity_at_Γ_as_a_median_of_three_cells": {"static": 13.55, "optical": 3.24}, "gap_at_Γ_eV": {"r²SCAN": 4.78, "r²SCAN+rVV10": 4.72, "PBEsol": 4.19, "HSE06": 6.01, "DD-PBE0": 7.32}}, "definitions": "A cell's barrier is the highest top on the lowest chain of hops found that takes the guest from its lowest site to a site at least 10 Å away, and counts from the lowest site. The search, in r²SCAN, pulled the guest from the low sites in many directions, ran elastic bands between some of them, converged the saddles that mattered, and relaxed to both sides of each. The other methods were run only at the first site and r²SCAN's one or two highest tops, so they can miss their own highest. It's that atom's own barrier, with no field and no other defect. The charge is the whole cell's, and the barrier has no correction for its images. The film's strain energy is that of its atoms as they stand, with the guest taken away, over the untouched film. Its lasting change compares the last site with the first, each emptied and relaxed. Two of the film's atoms count as bonded up to 0.33 Å over their covalent radii's sum, unless both are Si, Ge, B or P and they share two or more N, O or C neighbours. A bond is listed as broken or made only if their distance also changes by over 0.5 Å, and a metal's contacts with metals, Si or Ge aren't listed.", "this_charge's_mean_energy_over_the_stablest_at_mid-gap_eV": {"r²SCAN": 0.0, "HSE06": 0.0}, "mean_barrier_eV": {"r²SCAN": 3.04, "r²SCAN+rVV10": 3.05, "PBEsol": 2.61, "HSE06": 2.95, "DD-PBE0": 3.01}, "methods_spread_percent_of_r²SCAN's": 14, "methods_agree_on_the_cells'_order": false, "rates": {"about": "log₁₀ of the rate a second of such a move, from each method's mean barrier, with an assumed prefactor of 10¹³ a second, no field, and the film and the charge unchanged. An error of 0.2 eV is 1.5 powers of ten at 400 °C.", "100 °C": {"r²SCAN": -28.1, "r²SCAN+rVV10": -28.2, "PBEsol": -22.3, "HSE06": -26.8, "DD-PBE0": -27.7, "r²SCAN's_slowest_and_fastest_cells": [-29.2, -26.9]}, "400 °C": {"r²SCAN": -9.8, "r²SCAN+rVV10": -9.8, "PBEsol": -6.5, "HSE06": -9.1, "DD-PBE0": -9.5, "r²SCAN's_slowest_and_fastest_cells": [-10.4, -9.1]}}, "by_cell": {"cell 1": {"search": "5 paths that a learned potential proposed, 244 pulls and 4 bands met 155 sites and 34 converged saddles, in 12,706 force calls, of which the last 5,036 gained little or nothing.", "barrier_eV": {"r²SCAN": 3.13, "r²SCAN+rVV10": 3.16, "PBEsol": 2.53, "HSE06": 2.86, "DD-PBE0": 2.9}, "r²SCAN": {"lowest_site": {"film's_bonds_changed": {"broken": {"La–O": 4}, "made": {"La–O": 3}}, "neighbours_Å": "O 2.08, O 2.14, O 2.24, O 2.27, La 3.49", "guest's_Bader_charge_e": 1.45, "cell's_moment_μB": 0, "highest_filled_level": {"over_the_film's_valence_edge_eV": 0.23, "share_on_the_guest": 0.41}, "film's_strain_energy_eV": 3.52, "atoms_within_3.6_Å_of_the_guest_xyz": "O -1.25 -0.32 1.63; O 1.64 0.93 1.02; O 1.15 -1.75 0.79; O -0.67 2.13 0.43; O -1.01 -2.99 -0.18; Si 0.15 -3.06 0.95; Si -2.88 -0.36 1.57; O 1.04 -0.75 -3.16; O -0.29 1.59 -3.02; Si 3.23 0.53 1.01; La 1.53 3.01 -0.64; La -0.94 -2.03 -2.68; O -3.47 0.47 0.28"}, "highest_top": {"distance_from_the_lowest_site_Å": 5.4, "film's_bonds_changed_since_then": {"broken": {"La–O": 19}, "made": {"La–O": 18}}, "neighbours_Å": "O 2.08, O 2.16, O 2.22, La 3.18", "guest's_Bader_charge_e": 1.41, "cell's_moment_μB": 0, "highest_filled_level": {"over_the_film's_valence_edge_eV": -0.36, "share_on_the_guest": 0.29}, "lowest_empty_level": {"over_the_film's_valence_edge_eV": 4.14, "share_on_the_guest": 0.25}, "film's_strain_energy_eV": 5.36, "atoms_within_3.6_Å_of_the_guest_xyz": "O -1.99 0.02 0.62; O -0.02 2.15 0.22; O 1.55 0.61 1.47; O -0.12 -1.59 2.16; Si 1.48 2.12 0.89; Si -2.56 -1.51 0.76; La 0.29 -2.99 -1.05; O -1.80 -2.72 -0.01; O 2.40 2.35 -0.44; O -0.25 1.92 -2.81; O 3.24 -1.20 0.11; O 1.68 -1.90 -2.51; O -1.97 -0.16 -2.99"}, "hops": [{"top_eV": 2.93, "top_is": "the highest point of a pull or a band, as no saddle converged", "neighbours_at_the_top_Å": "O 2.17, O 2.24, O 2.35, O 2.62", "next_site_eV": 1.37, "neighbours_there_Å": "O 2.13, O 2.15, O 2.24, O 2.36, La 3.35, La 3.88", "guest_moves_Å": 4.3, "film's_largest_move_Å": 1.8, "lesser_sites_passed": 4}, {"top_eV": 3.13, "neighbours_at_the_top_Å": "O 2.08, O 2.16, O 2.22, La 3.18", "next_site_eV": 2.13, "neighbours_there_Å": "O 2.10, O 2.12, O 2.15, La 3.33", "guest_moves_Å": 3.3, "film's_largest_move_Å": 1.8, "lesser_sites_passed": 3}, {"top_eV": 2.53, "neighbours_at_the_top_Å": "O 2.12, O 2.22, O 2.31, La 3.60", "next_site_eV": 1.26, "neighbours_there_Å": "O 2.08, O 2.14, O 2.42, O 2.59", "guest_moves_Å": 1.2, "film's_largest_move_Å": 2.2, "lesser_sites_passed": 4}, {"top_eV": 2.67, "top_is": "the highest point of a pull or a band, as no saddle converged", "neighbours_at_the_top_Å": "O 2.05, O 2.27, O 2.27, O 2.36, La 2.95", "next_site_eV": 1.39, "neighbours_there_Å": "O 2.12, O 2.14, O 2.21, O 2.64, O 2.65, La 3.23", "guest_moves_Å": 2.9, "film's_largest_move_Å": 1.3, "lesser_sites_passed": 1}], "film's_bonds_changed_at_the_end": {"broken": {"La–O": 21}, "made": {"La–O": 16}}, "lasting_change_in_the_film_eV": 1.06}}, "cell 2": {"search": "5 paths that a learned potential proposed, 522 pulls (18 of them drawing together atoms of the film that had lost a bond) and 15 bands met 197 sites and 48 converged saddles, in 20,216 force calls, of which the last 7,482 gained little or nothing.", "barrier_eV": {"r²SCAN": 2.95, "r²SCAN+rVV10": 2.95, "PBEsol": 2.69, "HSE06": 3.05, "DD-PBE0": 3.13}, "r²SCAN": {"lowest_site": {"film's_bonds_changed": {"broken": {"La–O": 6, "Si–O": 1}, "made": {"La–O": 3, "Si–O": 1}}, "neighbours_Å": "O 2.10, O 2.11, O 2.11, La 3.55", "guest's_Bader_charge_e": 1.39, "cell's_moment_μB": 0, "highest_filled_level": {"over_the_film's_valence_edge_eV": 0.2, "share_on_the_guest": 0.4}, "film's_strain_energy_eV": 4.24, "atoms_within_3.6_Å_of_the_guest_xyz": "O -1.11 1.28 1.24; O -1.26 -1.61 -0.51; O -1.02 1.00 -1.55; O 1.41 1.65 -2.03; O 0.59 -1.60 2.50; Si -0.11 2.20 -2.13; Si -0.51 2.23 2.43; O 1.97 -2.71 0.54; O 1.11 1.98 2.66; La -2.17 -0.82 -2.65; La 3.36 -0.95 -0.62; La 0.15 -3.48 -0.79; O -2.09 -1.59 2.43; O -0.18 3.45 -0.96"}, "highest_top": {"distance_from_the_lowest_site_Å": 2.0, "film's_bonds_changed_since_then": {"broken": {"La–O": 14, "Si–O": 1}, "made": {"La–O": 13, "Si–O": 1}}, "neighbours_Å": "O 2.01, O 2.06, O 2.48, La 3.15", "guest's_Bader_charge_e": 1.4, "cell's_moment_μB": 0, "highest_filled_level": {"over_the_film's_valence_edge_eV": 0.52, "share_on_the_guest": 0.31}, "lowest_empty_level": {"over_the_film's_valence_edge_eV": 3.48, "share_on_the_guest": 0.39}, "film's_strain_energy_eV": 5.96, "atoms_within_3.6_Å_of_the_guest_xyz": "O -0.03 2.00 -0.08; O 0.63 -0.04 -1.96; O -1.50 -1.54 1.24; Si 1.21 2.40 0.85; O -2.66 0.96 -0.36; La 0.85 -2.88 0.95; O 2.60 1.78 0.34; O 0.82 1.96 2.38; O -1.40 -2.52 -1.55; La -3.07 -1.36 -0.37; Si 0.40 -0.51 -3.48; O 3.13 -1.32 -1.00"}, "hops": [{"top_eV": 2.86, "neighbours_at_the_top_Å": "O 2.05, O 2.09, O 2.36, La 3.53", "next_site_eV": 1.98, "neighbours_there_Å": "O 2.03, O 2.29, O 2.35, O 2.46", "guest_moves_Å": 0.9, "film's_largest_move_Å": 1.4}, {"top_eV": 2.95, "neighbours_at_the_top_Å": "O 2.01, O 2.06, O 2.48, La 3.15", "next_site_eV": 0.92, "neighbours_there_Å": "O 1.98, O 2.14, O 2.18, La 3.18", "guest_moves_Å": 4.7, "film's_largest_move_Å": 1.8, "lesser_sites_passed": 10}, {"top_eV": 1.75, "top_is": "the highest point of a pull or a band, as no saddle converged", "neighbours_at_the_top_Å": "O 2.04, O 2.08, O 2.31, O 2.63, La 3.58, La 3.58", "next_site_eV": 0.79, "neighbours_there_Å": "O 1.98, O 2.20, O 2.29, O 2.38, La 3.28", "guest_moves_Å": 0.5, "film's_largest_move_Å": 0.7}, {"top_eV": 2.22, "neighbours_at_the_top_Å": "O 1.94, O 2.00, La 2.99", "next_site_eV": 1.63, "neighbours_there_Å": "O 2.05, O 2.06, O 2.17, La 3.25", "guest_moves_Å": 2.9, "film's_largest_move_Å": 0.9}, {"top_eV": 2.74, "top_is": "the highest point of a pull or a band, as no saddle converged", "neighbours_at_the_top_Å": "O 2.08, O 2.47, O 2.54, O 2.61, La 3.21", "next_site_eV": 1.94, "neighbours_there_Å": "O 2.08, O 2.10, O 2.24, O 2.28, Si 2.62", "guest_moves_Å": 2.5, "film's_largest_move_Å": 1.4}, {"top_eV": 2.64, "neighbours_at_the_top_Å": "O 2.16, O 2.22, O 2.46, O 2.59", "next_site_eV": 1.51, "neighbours_there_Å": "O 2.20, O 2.25, O 2.35, O 2.41, O 2.58, La 3.24", "guest_moves_Å": 3.8, "film's_largest_move_Å": 1.0, "lesser_sites_passed": 2}], "film's_bonds_changed_at_the_end": {"broken": {"La–O": 9, "Si–O": 1}, "made": {"La–O": 9, "Si–O": 1}}, "lasting_change_in_the_film_eV": -1.28}}}, "doubts": ["Some of these results are doubtful; see the notes after them."], "notes_on_the_results": {"doubts": ["In cell 1 the guest leaves the film damaged, so a lower way probably exists, which may be a collective one."]}, "run_times": ["further relaxations at one charge, in r²SCAN at the searches' cutoff, in our DFT code, 2 runs (111 atoms): 82 to 96 s each on one H100.", "a stretch of the search for hops, in r²SCAN at the searches' cutoff, in our DFT code, 4 runs (111 atoms): 375 to 1,942 s each on one H100.", "searches for saddles and their ends with a learned potential, and not DFT, 4 runs (111 atoms): 418 to 485 s each on one shared H100.", "saddles from proposed paths, in r²SCAN at the searches' cutoff, in our DFT code, 2 runs (111 atoms): 114 to 162 s each on one H100.", "single points in r²SCAN, with the search for lower states, in our DFT code, 8 runs (110 to 111 atoms): 82 to 644 s each on 8 vCPUs (AMD EPYC 9755).", "single points in r²SCAN, then r²SCAN+rVV10, then PBEsol, with the search for lower states, in our DFT code, 5 runs (111 atoms): 134 to 270 s each on 8 vCPUs (AMD EPYC 9755).", "single points in HSE06, then DD-PBE0, with the search for lower states, in our DFT code, 5 runs (111 atoms): 16 to 19 s each on one H100.", "relaxations of the film with the guest taken out, in r²SCAN at the searches' cutoff, in our DFT code, 2 runs (110 atoms): 382 to 1,019 s each on 4 vCPUs (AMD EPYC 9755)."]}